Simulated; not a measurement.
{"formula": "CdV2O6", "space_group": "C2/m", "property": "point defect", "of": {"defect": "V on Cd's site"}, "method": {"name": "HSE06 supercell at one k-point, with the atoms held where r²SCAN left them after a search in PBEsol, and corrected for its size", "program": "VASP 6.6.1, with our DFT code for the band gap and the permittivities, and pydefect 0.10.1 for the correction"}, "notes": ["Charges from +3 to −1 were calculated, in a supercell of 72 atoms whose images lie 9.9 Å apart. There, at one mean-value k-point, away from Γ, VASP relaxed 26 defect structures with PBEsol, and then, with r²SCAN, the best at each charge that the defect held. A relaxation stops, often at its first step in the second functional, once it is predicted to gain under 4 meV more in the first or 8 meV in the second, and that gain is counted. One that runs out of steps may have up to 50 meV left. The size correction (after Kumagai and Oba) uses a static permittivity of 9 to 27 by axis.", "VASP then ran HSE06 on five of the defect's structures and on the perfect cell, with the atoms held. Those are the states that were stable in r²SCAN or might become so, with any other spin that lay lowest in PBEsol but that neither of the two could hold, and the hybrid hasn't tested any other charge. The valence-band top is the perfect cell's highest level, moved by r²SCAN's step from its k-point to the true top, and the gap of 3.7 eV is HSE06's by our DFT code.", "Where V has a partly filled d or f shell, its levels are less sure, since its structures and spins come from semilocal functionals, and a hybrid too can misplace such a shell.", "Only the nearest neighbours are listed, so longer bonds may be left out.", "The remaining notes are on the crystal's structure and ground state.", "In our tests on thirteen oxides of pentavalent V, the gap in r²SCAN was from 13% narrower than the measured one to 30% wider, and more often wider."], "caution": "Some of these results are doubtful; see the notes after them.", "structure": {"cell": {"a": 9.403, "b": 3.538, "c": 6.979, "beta": 112.48}, "sites": [["Cd", "2a", 0, 0, 0], ["V", "4i", 0.1863, 0, 0.6398], ["O", "4i", 0.0298, 0, 0.6976], ["O", "4i", 0.3051, 0, 0.4361], ["O", "4i", 0.3338, 0, 0.8706]], "relaxed_in": "r²SCAN", "starting_structure": "a measured one from the Crystallography Open Database"}, "values": {"host_band_gap_eV": 3.69, "stable_charges": [3, 2, 1, 0], "transition_levels": [{"charges": "+3/+2", "above_valence_band_eV": 1.53, "below_conduction_band_eV": 2.15}, {"charges": "+2/+1", "above_valence_band_eV": 1.67, "below_conduction_band_eV": 2.01}, {"charges": "+1/0", "above_valence_band_eV": 2.99, "below_conduction_band_eV": 0.7}]}, "ground_state": {"method": "r²SCAN", "program": "our DFT code", "energy_above_hull_meV_per_atom": 0, "magnetic_order": "none"}, "notes_on_the_results": {"notes": ["As the Fermi level rises through the gap, the defect's charge goes from +3 to +2, then +1, then 0. (+3/+2) lies 1.53 eV above the valence-band top and 2.15 eV below the conduction-band bottom. (+2/+1) lies 1.67 eV above the valence-band top and 2.01 eV below the conduction-band bottom. (+1/0) lies 2.99 eV above the valence-band top and 0.70 eV below the conduction-band bottom. No negative state was found to be stable in the gap.", "Counting from the valence-band top, the study from r²SCAN's energies, in the same gap, has (+3/+1) at 1.87 eV; (+1/0) at 2.67 eV.", "At a charge of +3, it has 6 O at 1.69 to 2.42 Å, where Cd had 6 O at 2.23 to 2.30 Å, and lies 0.3 Å off the site. At a charge of +2, with one unpaired electron and 76% of the atoms' spin on one V, it has 6 O at 1.64 to 2.42 Å, where Cd had 6 O at 2.23 to 2.30 Å, and lies 0.3 Å off the site. At a charge of +1, with two unpaired electrons and 75% of the atoms' spin on one V, it has 6 O at 1.93 to 2.06 Å, where Cd had 6 O at 2.23 to 2.30 Å. At a charge of 0, with three unpaired electrons and 55% of the atoms' spin on one V, it has 6 O at 1.98 to 2.07 Å, where Cd had 6 O at 2.23 to 2.30 Å.", "At a charge of +3, HSE06 leaves a force of 1.5 eV/Å, net of any in the perfect cell, on an atom, so that state might gain up to some tenths of an eV by relaxing.", "The charge +2 is stable by only 0.07 eV, which is within this method's error, so it may not be stable at all. In such a compound of V, HSE06's gap may be too wide as well as too narrow, and the levels' depths err with it.", "Another form of this crystal is 1 meV per atom lower, so this one may be unstable to a distortion that this supercell can't hold."], "on_the_method": {"known_error": "This sort of defect wasn't checked systematically, but donors' levels deeper than 0.1 eV were 0.3 eV from measured ones on average, and anion vacancies' 0.5 eV."}}, "run_times": {"this_property": ["Our DFT code, r²SCAN single point (9 atoms, 100 k-points): 6 s on 4 vCPUs (Intel Xeon 6975P-C).", "Our DFT code, HSE06 single point with band energies (9 atoms, 100 k-points, bands at 6 k-points): 36 s on 16 vCPUs (AMD EPYC).", "Our DFT code, r²SCAN single point with band energies (9 atoms, 225 k-points, bands at 4 k-points): 15 s on 4 vCPUs (Intel Xeon Platinum 8259CL).", "Our DFT code, r²SCAN DFPT Γ-point phonons, permittivity and Born charges with their ground state (9 atoms, 144 k-points, further k-points of its own for the field's response): 14 s on 16 vCPUs (AMD EPYC).", "pydefect, finite-size charge corrections, 38 runs: 2 to 6 s each on 4 vCPUs, summing to 99 s.", "Its runs, timed or not, include those on the perfect crystal, and the semilocal search for the defect's structures."]}}